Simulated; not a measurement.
{"title": "On Ni(111) with an adatom, one Ni atom takes 1 HCOO", "sort": "ligands on a metal's adatom", "process": "A model of a step in thermal atomic layer etching. Materials and reagents are varied systematically, so this pair needn't be a known or workable etch.", "surface": "Ni(111) with an adatom. The reacting atom is the added Ni. It starts with 3 Ni as neighbours.", "notation": "Each energy is that of its equation's right side less the left, so it's negative where energy is released. What isn't in square brackets is a gas.", "series": [{"series": "On metals with an adatom, a metal atom takes 1 HCOO", "what_changes": "the surface", "here": "Ni(111) with an adatom"}, {"series": "On a face-centred cubic metal's (111) face with an adatom, a metal atom takes 1 HCOO", "what_changes": "the metal", "here": "Ni"}, {"series": "On Ni(111) with an adatom, one Ni atom takes 1 of an anionic ligand", "what_changes": "the ligand", "here": "HCOO"}, {"series": "On Ni(111) with an adatom, one Ni atom takes one HCOO after another", "what_changes": "their number", "here": 1}], "method": {"slab": "The slab was cut from the crystal at r²SCAN+rVV10's lattice, with 3 atomic layers, of which the lowest is held at the bulk's places. One further atom sits where the crystal would go on. For this record DFT relaxed all but the 25 held atoms of the slab's 76 (Ni₇₆), in a periodic cell of 12.25 by 12.25 Å at 60° (1.30 nm²) that is 25 Å high.", "dft": "Plane-wave PAW DFT in our DFT code, with a cutoff of 570 eV (around which the plane waves fade out), a 3×3 mesh of k-points centred on Γ, Gaussian smearing of 0.1 eV and a dipole correction. Each gas is one molecule in a box, at the same cutoff. Structures were converged on r²SCAN+rVV10's own forces, to 0.03 eV/Å unless a doubt says otherwise, by our optimiser, in which a learned potential only chooses the next point. Each energy is then a single point with a search for lower electronic states, magnetic ones included. That search keeps the metal's magnetic order.", "search": "Each changed surface was searched with the potential PET-MAD-S 1.6, learned from r²SCAN without spin, with D3(BJ) added, in 144 relaxations from random starts, short hot dynamics and ligands placed anew. The lowest forms were then annealed and ranked again by a second learned potential, for further starts. Only forms in which every ligand is whole and bonded to the reacting atom, and no other metal atom has moved by over 1.6 Å, were counted. Each ligand also had to be no more than 0.3 Å further from the adatom than from the terrace. Molecules' shapes and spins were searched with the learned potential OrbMol-v2. DFT relaxed the lowest one or few of each, and its own lowest is given. A lower form may exist.", "crystal": "The bulk crystal is Ni in the space group Fm-3m, relaxed in r²SCAN+rVV10, with a 23×23×23 mesh of k-points."}, "known_errors": ["This sort of step hasn't been checked against measurements on surfaces.", "A search with twice the effort and another seed led DFT to a form of one of the changed surfaces over 0.1 eV lower in 11 of 46 repeated cases (by up to 1.33 eV). Those repeats were made without any deeper search. On halides, slabs with 1.5 to 2.1 times the atoms changed 12 cases' energies by 0.076 eV on average (2.1% of their mean size), and by at most 0.22. VASP, on the same structures and where it found the same total moments, changed 26 cases' energies by 0.035 eV on average (1.3% of their mean size), and by at most 0.18. A finer k-mesh changed 24 cases' energies by 0.007 eV on average (0.2% of their mean size), and by at most 0.08.", "Molecules and crystals passed our check of the changes between like cases, against measured or tabulated enthalpies, which include the vibrations that these energies lack. r²SCAN+rVV10's mean errors, with their shares of the enthalpies' mean size, were 0.17 eV (5%) for 19 sublimations of halides, 0.10 eV (9%) for 13 gaseous dimers and adducts, 0.31 eV (33%) for 9 gas reactions that each exchange two to four F for Cl (half of it from InF₃ alone) and 0.33 eV (35%) for 4 reactions that form gaseous acetylacetonates. In the first two groups its values mostly lie above the enthalpies. On r²SCAN+rVV10's structures the four shares were 4, 8, 50 and 52% in HSE06-D3(BJ); 11, 10, 39 and 46% in rev-vdW-DF2; 43, 42, 41 and 53% in RPBE; 4, 5, 35 and 24% in ωB97M-V.", "Energies are electronic ones, extrapolated to no smearing, with no zero-point, thermal or entropy terms and no spin–orbit coupling. They hold for this slab and coverage, and the slab's size wasn't varied for this case.", "These are differences between minima. No barrier was calculated, nor any decomposition of the ligands, and each gas is the one written molecule, though some would condense or form larger ones."], "values": [{"quantity": "energy to take up the last ligand from its acid", "definition": "[the starting surface] + HCOOH → [the surface with 1 HCOO on its Ni atom] + 0.5 H₂", "eV": {"r²SCAN+rVV10": -1.72, "rev-vdW-DF2": -1.27, "RPBE": -0.67}}, {"quantity": "energy for the atom to leave with its ligands", "definition": "[the surface with 1 HCOO on its Ni atom] → [the surface without its Ni atom] + Ni(HCOO)", "eV": {"r²SCAN+rVV10": 3.75, "rev-vdW-DF2": 3.5, "RPBE": 2.53}, "agreement": "The 2 methods with dispersion agree on the sign, and span 0.25 eV, or 7% of r²SCAN+rVV10's value. RPBE, without dispersion, has the same sign as r²SCAN+rVV10."}, {"quantity": "energy of the whole removal from this site", "definition": "[the starting surface] + HCOOH → [the surface without its Ni atom] + Ni(HCOO) + 0.5 H₂", "eV": {"r²SCAN+rVV10": 2.03, "rev-vdW-DF2": 2.23, "RPBE": 1.86}, "agreement": "The 2 methods with dispersion agree on the sign, and span 0.20 eV, or 10% of r²SCAN+rVV10's value. RPBE, without dispersion, has the same sign as r²SCAN+rVV10."}, {"quantity": "energy of the whole removal from the bulk crystal", "definition": "[one Ni atom's share of the bulk crystal] + HCOOH → Ni(HCOO) + 0.5 H₂", "eV": {"r²SCAN+rVV10": 3.34, "rev-vdW-DF2": 3.37, "RPBE": 2.86}, "agreement": "The 2 methods with dispersion agree on the sign, and span 0.03 eV, or 1% of r²SCAN+rVV10's value. RPBE, without dispersion, has the same sign as r²SCAN+rVV10."}], "states": {"about": "All of these are r²SCAN+rVV10's, unless a key names another method. An atom's number is its place in the cell, and a bonded neighbour is any atom within about 1.3 times the sum of the covalent radii. Atoms' moments are Hirshfeld's. Where a molecule has no bound empty level, its LUMO is a state of its box. A d band's centre is taken from 10 eV below the Fermi level to 5 eV above. The dipole is the whole cell's, and is positive where its positive end is on top. Numbers differ from state to state. Positions are those of the reacting atom, its ligands and their bonded neighbours, or of the atoms around a vacancy, with the vacuum along +z.", "each": [{"state": "the starting surface", "formula": "Ni₇₆", "bonded_neighbours_Å": {"Ni76": "Ni68 2.29, Ni63 2.29, Ni64 2.29"}, "bonds_that_tie_it_to_the_surface_Å": {"Ni76": [2.29, 2.29, 2.29]}, "bader_charges_e": {"Ni76": 0.11}, "moments_muB": {"cell": 57.76, "Ni76": 0.97}, "work_function_eV": 4.6, "d_band_centres_from_the_fermi_level_eV": {"Ni76": -1.44}, "cell's_moment_by_method_muB": {"r²SCAN+rVV10": 57.8, "rev-vdW-DF2": 52.6, "RPBE": 52.8}, "dipole_e_Å": 0.22, "positions_Å": "Ni63 7.34 4.24 9.96; Ni64 9.81 4.24 9.96; Ni68 8.58 6.38 9.96; Ni76 8.57 4.95 11.76"}, {"state": "the surface with 1 HCOO on its Ni atom", "formula": "Ni₇₆CHO₂", "other_starts_relaxed_by_dft_lie_higher_by_eV": [0.0, 0.01, 0.28, 0.54], "bonded_neighbours_Å": {"Ni76": "O79 1.86, Ni63 2.28, Ni67 2.28, Ni62 2.39"}, "bonds_that_tie_it_to_the_surface_Å": {"Ni76": [2.28, 2.28, 2.39]}, "ligands'_bonds_to_metal_atoms_Å": ["HCOO: O77–Ni68 1.95, O79–Ni76 1.86"], "rise_from_its_starting_place_Å": 0.0, "bader_charges_e": {"Ni76": 0.41, "O77": -1.24, "O79": -1.22, "sum over the ligands": -0.67}, "moments_muB": {"cell": 57.71, "Ni76": 0.95, "O77": 0.03, "O79": 0.03}, "work_function_eV": 4.68, "d_band_centres_from_the_fermi_level_eV": {"Ni76": -1.55}, "cell's_moment_by_method_muB": {"r²SCAN+rVV10": 57.7, "rev-vdW-DF2": 52.2, "RPBE": 52.5}, "dipole_e_Å": 0.17, "positions_Å": "Ni62 4.88 4.24 9.98; Ni63 7.35 4.23 9.93; Ni67 6.11 6.38 9.93; Ni68 8.57 6.36 10.14; Ni76 6.27 5.03 11.76; O77 8.97 6.59 12.04; C78 8.37 6.25 13.09; O79 7.29 5.62 13.20; H80 8.86 6.53 14.03"}, {"state": "HCOOH", "formula": "CH₂O₂", "bonded_neighbours_Å": {"H1": "O2 0.97"}, "bader_charges_e": {"H1": 0.59, "O4": -1.21}}, {"state": "H₂", "formula": "H₂", "bonded_neighbours_Å": {"H1": "H2 0.74"}, "bader_charges_e": {"H1": 0.0, "H2": 0.0}}, {"state": "the surface without its Ni atom", "formula": "Ni₇₅", "moments_muB": {"cell": 57.36}, "work_function_eV": 4.89, "dipole_e_Å": 0.0}, {"state": "Ni(HCOO)", "formula": "NiCHO₂", "other_starts_relaxed_by_dft_lie_higher_by_eV": [0.0, 0.0], "bonded_neighbours_Å": {"Ni1": "O4 1.97, O2 1.97, C3 2.26"}, "bader_charges_e": {"Ni1": 0.64, "O2": -1.2, "O4": -1.2}, "moments_muB": {"molecule": 1.0, "Ni1": 0.91}, "homo_lumo_gap_eV": {"r²SCAN+rVV10": 1.55}, "positions_Å": "Ni1 9.03 9.27 7.82; O2 8.58 7.44 7.26; C3 7.62 7.53 8.07; O4 7.43 8.59 8.73; H5 6.93 6.68 8.19"}]}, "run_times": ["r²SCAN+rVV10 relaxation in our DFT code, with the learned potential PET-MAD choosing the steps, 7 runs (75 to 80 atoms): 393 to 1,856 s each on 32 vCPUs (AMD EPYC, Intel Xeon).", "r²SCAN+rVV10 single point in our DFT code, with a search for lower electronic states, 7 runs (75 to 80 atoms): 410 to 1,824 s each on 32 vCPUs (AMD EPYC, Intel Xeon).", "rev-vdW-DF2 single point in our DFT code, with a search for lower electronic states, 3 runs (75 to 80 atoms): 137 to 276 s each on 32 vCPUs (AMD EPYC).", "RPBE single point in our DFT code, with a search for lower electronic states, 3 runs (75 to 80 atoms): 139 to 302 s each on 32 vCPUs (AMD EPYC, Intel Xeon).", "search for low forms with the learned potential PET-MAD and D3(BJ), 2 runs (75 to 80 atoms): 959 to 1,270 s each on 16 vCPUs (AMD EPYC, Intel Xeon).", "anneals by molecular dynamics, and relaxations with a learned potential, and not DFT, 2 runs (75 to 80 atoms): 41 to 129 s each on one shared H100.", "search for a molecule's low forms with the learned potential OrbMol-v2, 3 runs (2 to 5 atoms): 11 to 31 s each on 8 vCPUs (AMD EPYC, Intel Xeon).", "r²SCAN+rVV10 relaxation of a molecule in our DFT code, with the learned potential OrbMol-v2 choosing the steps, 5 runs (2 to 5 atoms): 10 to 190 s each on 16 vCPUs (AMD EPYC, Intel Xeon).", "r²SCAN+rVV10 single point of a molecule in our DFT code, with a search for lower electronic states, 5 runs (2 to 5 atoms): 37 to 170 s each on 8 vCPUs (AMD EPYC, AMD EPYC 9755).", "rev-vdW-DF2 single point of a molecule in our DFT code, with a search for lower electronic states, 3 runs (2 to 5 atoms): 16 to 60 s each on 8 vCPUs (AMD EPYC).", "RPBE single point of a molecule in our DFT code, with a search for lower electronic states, 3 runs (2 to 5 atoms): 8 to 32 s each on 8 vCPUs (AMD EPYC, AMD EPYC 9755).", "r²SCAN+rVV10 single point of the bulk crystal in our DFT code, with a search for lower electronic states (1 atoms): 4 s on 16 vCPUs (AMD EPYC).", "rev-vdW-DF2 single point of the bulk crystal in our DFT code, with a search for lower electronic states (1 atoms): 5 s on 16 vCPUs (AMD EPYC).", "RPBE single point of the bulk crystal in our DFT code, with a search for lower electronic states (1 atoms): 5 s on 16 vCPUs (AMD EPYC)."]}